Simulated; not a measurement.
{"compound": "In2(C2H7N2)2(Me)4", "formula": "C8H26In2N4", "g_per_mol": 408.0, "ligands_with_charges_guessed_from_their_bond_lengths": {"C2H7N2": "CN(C)[NH-], bound by 1 N to 2 metal atoms in the start", "Me": "[CH3-], bound by 1 C in the start"}, "crystal": "This packing is hypothetical. The start is the measured structure of Ga2(C2H7N2)2(Me)4 (at 213 K, Hecht, 2004, doi:10.1107/S160053680402080X; COD 2204129), with its Ga replaced by In. A real crystal of the compound, if there is one, may pack or join in another way, which would probably make it less volatile. As it's used here, it's in P-1 and is made of molecules, with 1 C8H26In2N4 in a primitive cell.", "method": "Plane-wave PAW DFT in VASP 6.6.1, at 520 eV, without spin–orbit coupling. rev-vdW-DF2 relaxed the crystal, with its cell and in its starting symmetry unless a mode at Γ proved clearly unstable, and the free molecule. r²SCAN-D4, r²SCAN+rVV10 and, in all but the dearest crystals, PBE0-D4 are single points on those structures. The compound is taken to stay this crystal and to evaporate whole: melting, other crystal forms, the loss of a ligand and decomposition weren't calculated, so a value doesn't show that it can be sublimed. Each molecule is in a cube that keeps it over 9 Å from its images, with a dipole correction. The crystal's k-mesh is 3×2×2 for its energies, in a primitive cell of 6.8×8.1×8.3 Å. PBE0's exact exchange is cut off at 7 Å in both phases. No other size of molecule was tried in the vapour. Every method shares rev-vdW-DF2's harmonic vibrations. The crystal has no thermal expansion or disorder, which overstates the entropy of sublimation and the pressure. The gas is ideal, with one conformer and any mirror image. Above its melting point the real pressure is the liquid's, which is lower. The vibrations come from finite differences, of 0.007 Å in the gas and 0.015 Å in the crystal, in a cell of 160 atoms at one k-point, with Phonopy and no dipole–dipole correction. Imaginary modes count as real, and none as under 8 cm⁻¹. By our own approximation, each group that can turn has a weak further spring, so that its entropy tends to a free rotor's and doesn't grow without limit.", "known_errors": ["In a check against measurements, rev-vdW-DF2 met our marks for enthalpies and temperatures, but missed our mark for changes between like compounds. They're mostly halides, carbonyls, cyclopentadienyls and β-diketonates, with no amide or alkoxide. Some vibrations, single points and gases' shapes were redone after its first scores.", "On 69 measured crystals the enthalpy's mean error was 13% in rev-vdW-DF2, 13% in r²SCAN-D4, 19% in r²SCAN+rVV10 and 11% in PBE0-D4, with biases of +8%, +3%, +17% and +3%. Part of that is the measurements', as two of one compound differ by 13% on average, in the 39 that have several. In rev-vdW-DF2 the change between 92 like pairs was off by 14 kJ/mol (81% of its mean size), with the right sign in 40 of the 53 changes of 10 kJ/mol or more.", "On 29, the kelvins at which a measured pressure is reached were off by 8%, 12%, 8% and 12%, in that order of methods, and the pressures by a mean 1.0, 1.6, 1.0 and 1.7 powers of ten. For the 16 metal-organics, hypothetical packings included, log10 of the calculated pressure over the measured one averaged +1.2, +1.9, +0.1 and +2.4, and 9 M(acac)3's entropies of sublimation were 12 to 20% too high, which r²SCAN+rVV10's high enthalpies offset.", "Hypothetical packings were off by 24% in 25 enthalpies and 15% in 6 temperatures, in rev-vdW-DF2. The worst temperature, ZrBr4's, was off by -44%.", "A second DFT program, our DFT code, repeated 44 early crystals' static energies on the same structures. It differed by a mean 1.5% in r²SCAN+rVV10, but was always lower in rev-vdW-DF2: by 4 to 7% for compounds with carbon, and by up to 18% for halides.", "In small crystals, 680 eV (six tested) or finer grids (five) moved the static energies by 0.6% at most. Another 3 Å on the least vacuum and the mesh's least repeat (eleven) moved them by up to 0.3%, or 2% in SbI3. A larger cell for the vibrations moved six crystals' entropies by up to 1.6%, and their lowest optical modes by up to 7%, but in 39 whose first cell had forces of over 0.04 eV/Å it moved the entropy by up to 6%, and in 17 of those a low mode by 10 to 58%. ", "For a random 30 early molecules of over 35 atoms, a longer search of the gas's shapes, from another seed, gained at most 0.6 kJ/mol (0.3% of the static energy). "], "spin": {"net_unpaired_electrons": "0", "about": "No other spin of the crystal's own molecule was calculated. The monomer's spin was chosen separately."}, "sublimation": [{"change": "In2(C2H7N2)2(Me)4, crystal → In2(C2H7N2)2(Me)4, gas", "static_energy_kJ_per_mol": {"rev-vdW-DF2": 102.5, "r²SCAN-D4": 97.9, "r²SCAN+rVV10": 110.3, "PBE0-D4": 93.8, "range": "16.5 kJ/mol, 16% of their mean size"}, "enthalpy_at_298_K_kJ_per_mol": {"rev-vdW-DF2": 96.6, "r²SCAN-D4": 92.0, "r²SCAN+rVV10": 104.4, "PBE0-D4": 87.9, "range": "16.5 kJ/mol, 17% of their mean size"}, "entropy_at_298_K_and_1_bar_J_per_mol_K": 235, "zero_point_change_kJ_per_mol": -5.4}, {"change": "1/2 In2(C2H7N2)2(Me)4, crystal → InC4H13N2 (the monomer), gas", "static_energy_kJ_per_mol": {"rev-vdW-DF2": 143.8, "r²SCAN-D4": 152.3, "r²SCAN+rVV10": 161.5, "PBE0-D4": 146.9, "range": "17.7 kJ/mol, 12% of their mean size"}, "enthalpy_at_298_K_kJ_per_mol": {"rev-vdW-DF2": 136.4, "r²SCAN-D4": 145.0, "r²SCAN+rVV10": 154.1, "PBE0-D4": 139.6, "range": "17.7 kJ/mol, 12% of their mean size"}, "entropy_at_298_K_and_1_bar_J_per_mol_K": 229, "zero_point_change_kJ_per_mol": -7.3}], "vapour_pressure_over_the_crystal": {"°C": [0, 25, 50, 100], "log10_Pa": {"r²SCAN-D4": [-0.3, 2.4, 4.4], "r²SCAN+rVV10": [-2.7, -1.0, 2.6], "PBE0-D4": [0.5, 1.9, 3.1, 4.9]}, "K_at_which_it_is_133_Pa_(1_Torr)": {"rev-vdW-DF2": 333, "r²SCAN-D4": 317, "r²SCAN+rVV10": 360, "PBE0-D4": 303, "range": "57 K, 17% of their mean size"}, "share_of_the_molecules_there": {"In2(C2H7N2)2(Me)4": {"rev-vdW-DF2": 1.0, "r²SCAN-D4": 1.0, "r²SCAN+rVV10": 1.0, "PBE0-D4": 1.0}, "InC4H13N2 (the monomer)": {"rev-vdW-DF2": 2.7e-07, "r²SCAN-D4": 9e-10, "r²SCAN+rVV10": 3e-08, "PBE0-D4": 6.1e-10}}}, "parts_of_the_first_static_energy_kJ_per_mol": {"parting_the_rigid_molecules_in_rev-vdW-DF2": 107.7, "their_relaxing_in_the_gas_in_rev-vdW-DF2": -5.2, "the_D4_term_of_r²SCAN-D4": 59.7, "the_D4_term_of_PBE0-D4": 99.9}, "in_rev-vdW-DF2": {"mean_bonds_Å": {"relaxed_crystal": {"In–C": 2.176, "In–N": 2.259}, "gas": {"In–C": 2.173, "In–N": 2.269}}, "crystal": {"density_g_per_cm3": 1.744, "short_contacts_between_molecules_Å": {"C···H": 2.84, "C···C": 3.46, "H···H": 2.34, "In···C": 4.35}, "lowest_optical_modes_at_Γ_cm-1": "34 52 59 75 78 88 92 100 105 111 124 127", "space_group": "P-1", "hall_symbol": "-P 1", "cell_Å_and_degrees": [6.832, 8.149, 8.258, 115.776, 95.911, 104.671], "fractional_sites": "In 0.9939 0.2701 0.8969; N 0.8723 0.4668 0.6625; N 0.8447 0.4580 0.8302; C 0.7925 0.6120 0.6498; C 0.7622 0.2778 0.5014; C 0.7407 0.0867 0.9444; C 0.2472 0.2473 0.7571; H 0.6258 0.5837 0.6560; H 0.8846 0.7563 0.7646; H 0.8069 0.6111 0.5179; H 0.5926 0.2274 0.4961; H 0.7800 0.2867 0.3742; H 0.8292 0.1701 0.5066; H 0.6281 0.9764 0.8127; H 0.6601 0.1787 0.0326; H 0.7961 0.0138 0.0152; H 0.3357 0.3947 0.7864; H 0.1906 0.1556 0.6059; H 0.3509 0.1892 0.8110; H 0.6853 0.4124 0.8208"}, "gas": {"In2(C2H7N2)2(Me)4": {"search": "The learned potential OrbMol-v2 relaxed 24 shaken starts, with any groups turned, and no other isomer tried. DFT relaxed the shape that it has in the crystal's start, and the potential's lowest. They ended within 0.3 kJ/mol.", "ligand_atoms_at_bonding_distance": "In has 2 C and 2 N (×2)", "dipole_D": 0.0, "symmetry_within_0.3_Å": {"symmetry_number": 2}, "lowest_modes_cm-1": "15 55 60 66 77 83 86 88 93 95 97 97", "structure_Å": "In -0.228 0.127 1.658; In 0.228 -0.127 -1.658; N 1.673 2.100 0.070; N -1.673 -2.100 -0.070; N 1.352 0.696 0.133; N -1.352 -0.696 -0.133; C 2.586 2.361 -1.036; C 2.261 2.541 1.329; C -2.586 -2.361 1.036; C -2.261 -2.541 -1.329; C 0.620 -1.574 2.711; C -1.293 1.948 2.178; C -0.620 1.574 -2.711; C 1.293 -1.948 -2.178; H 3.541 1.792 -0.930; H 2.113 2.078 -1.986; H 2.822 3.435 -1.073; H 3.196 1.983 1.570; H 2.499 3.614 1.268; H 1.543 2.394 2.149; H -3.541 -1.792 0.930; H -2.113 -2.078 1.986; H -2.822 -3.435 1.073; H -3.196 -1.983 -1.570; H -2.499 -3.614 -1.268; H -1.543 -2.394 -2.149; H 0.634 -2.435 2.027; H 0.036 -1.836 3.604; H 1.649 -1.347 3.023; H -1.105 2.697 1.396; H -0.966 2.351 3.146; H -2.373 1.748 2.232; H -1.649 1.347 -3.023; H -0.634 2.435 -2.027; H -0.036 1.836 -3.604; H 1.105 -2.697 -1.396; H 0.966 -2.351 -3.146; H 2.373 -1.748 -2.232; H 2.232 0.164 0.295; H -2.232 -0.164 -0.295"}, "InC4H13N2 (the monomer)": {"search": "The learned potential OrbMol-v2 relaxed 32 shaken starts, with its groups turned and its ligands swung about the metal. DFT relaxed the shape that it has in the crystal's start, and the potential's lowest. They ended within 0.3 kJ/mol. The potential then pulled loose donor atoms onto the metal, and searched again if that helped. DFT relaxed the result, which gained under 0.3 kJ/mol, if anything.", "net_unpaired_electrons": 0, "ligand_atoms_at_bonding_distance": "In has 2 C and 1 N", "dipole_D": 0.45, "symmetry_within_0.3_Å": {"symmetry_number": 1}, "lowest_modes_cm-1": "37 40 58 64 66 94 104 174 258 260 330 404", "structure_Å": "In -0.356 -0.693 0.248; N 0.041 1.312 0.020; N 1.107 1.784 -0.784; C 2.076 2.521 0.018; C 0.606 2.596 -1.887; C 1.048 -1.879 -0.883; C -2.060 -0.997 1.550; H -0.488 2.084 0.459; H 1.621 3.421 0.497; H 2.461 1.866 0.811; H 2.913 2.851 -0.617; H 0.061 3.500 -1.523; H 1.445 2.926 -2.519; H -0.087 1.996 -2.491; H 1.613 -2.547 -0.218; H 1.734 -1.185 -1.385; H 0.524 -2.491 -1.629; H -2.442 -0.024 1.884; H -1.767 -1.591 2.427; H -2.855 -1.535 1.017"}}}, "doubts": ["In is larger than Ga, and has few and small ligands here, so the real compound may well form bridges, and be far less volatile."], "run_times": ["r²SCAN single point on a molecule, to choose its spin, in VASP, 2 runs (20 to 40 atoms): 48 to 62 s each on 16 vCPUs (AMD EPYC).", "rev-vdW-DF2 relaxation of a crystal and its cell in VASP (40 atoms): 250 s on 16 vCPUs (AMD EPYC).", "rev-vdW-DF2 force constants of a crystal by finite differences in VASP, 2 runs (160 atoms): 3,489 to 5,758 s each on 16 vCPUs (AMD EPYC).", "phonons and free energies from the force constants, in Phonopy (40 atoms): 3 s on 4 vCPUs (Intel Xeon).", "single points on a crystal, up to r²SCAN+rVV10, in VASP (40 atoms): 149 s on 16 vCPUs (Intel Xeon).", "single points on a crystal, up to PBE0, in VASP (40 atoms): 1,225 s on 16 vCPUs (AMD EPYC).", "rev-vdW-DF2 single point on a molecule in its crystal's shape, in VASP (40 atoms): 78 s on 16 vCPUs (AMD EPYC).", "a search of a molecule's shapes, with the learned potential OrbMol-v2, 3 runs (20 to 40 atoms): 35 to 61 s each on 8 vCPUs (AMD EPYC, Intel Xeon).", "rev-vdW-DF2 relaxation of a molecule in VASP, 5 runs (20 to 40 atoms): 458 to 763 s each on 16 vCPUs (AMD EPYC, Intel Xeon).", "rev-vdW-DF2 force constants of a molecule by finite differences in VASP, 4 runs (20 to 40 atoms): 1,570 to 1,640 s each on 16 vCPUs (AMD EPYC, Intel Xeon).", "single points on a molecule, up to r²SCAN+rVV10, in VASP, 2 runs (20 to 40 atoms): 209 to 482 s each on 16 vCPUs (AMD EPYC).", "single points on a molecule, up to PBE0, in VASP, 2 runs (20 to 40 atoms): 90 to 155 s each on 16 vCPUs (Intel Xeon)."]}